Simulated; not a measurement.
{"formula": "V4GePN2", "space_group": "P-6m2", "property": "magnetic moments under pressure", "method": {"name": "r²SCAN, from cells of slightly less and more volume with the shape and atoms relaxed, at 0 K", "program": "dft", "known_error": "In our tests of r²SCAN on three strongly magnetic metals, the net moment's fall with pressure was within 12% of the measured one in two of them, but three times too small in YFe₂, and in 29 crystals whose d ln m/d ln V was 1 or more, another meta-GGA found no magnetic order in half, and typically differed by a factor of two in the rest."}, "notes": ["The remaining notes are on the crystal's structure and ground state.", "r²SCAN can give a metal moments that are too large, or that the real one lacks, and can choose the wrong order."], "values": {"log_moment_slope_with_log_volume": 6.16, "hydrostatic_bulk_modulus_GPa": 161}, "structure": {"cell": {"a": 3.028, "c": 11.527}, "sites": [["V", "2g", 0, 0, 0.3567], ["V", "2h", "1/3", "2/3", 0.1751], ["Ge", "1a", 0, 0, 0], ["P", "1d", "1/3", "2/3", 0.5], ["N", "2i", "2/3", "1/3", 0.2596]], "relaxed_in": "r²SCAN", "starting_structure": "a calculated one from the Open Quantum Materials Database"}, "ground_state": {"method": "r²SCAN", "program": "dft", "energy_above_hull_meV_per_atom": 108, "magnetic_order": "antiferromagnetic"}, "notes_on_the_results": {"notes": ["With 2% less and more volume (steps of 0.02 in ln V), and the shape and atoms relaxed, in the same magnetic order, the pressure changes by +3.39 and −3.04 GPa, which is a bulk modulus of 161 GPa. Each 1% of volume changes a by 0.38% and c by 0.24%.", "The integral of the spin density's size, which is 0.52 μB per atom, changes by −12.68% when squeezed and by +11.95% when stretched, so d ln m/d ln V is 6.16."]}, "run_times": {"this_property": ["r²SCAN relaxation in a fixed cell, 5 runs (16 atoms, 768 k-points, spin-polarised): from 60 s (4 steps) to 2.6 min (3 steps) on 16 vCPUs, summing to 7.6 min."]}}